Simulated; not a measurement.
{"formula": "Ba2Au4Ga3Si", "space_group": "P-4m2", "property": "Mössbauer parameters", "of": {"nucleus": "197Au"}, "method": {"name": "r²SCAN", "program": "dft", "known_error": "Those of linear gold(I) were 11 to 38% too small, and those of square-planar gold(III) up to 1.9 mm/s off, most of all where the measured one is near zero."}, "notes": ["Spin–orbit coupling is left out, which can move the gradients at and beside Au. In our tests it moved some heavy elements' by next to nothing, and Bi's in Bi₂Se₃ by over half.", "The line was fitted to shifts from −1.47 to +2.45 mm/s, so one outside that range may be further off."], "values": {"sites": {"Au1": {"isomer_shift_mm_per_s": null, "quadrupole_splitting_mm_per_s": 1.46, "Vzz_1e21_V_per_m2": 13.7, "asymmetry": 0, "Vzz_axis": "along c"}, "Au2": {"isomer_shift_mm_per_s": null, "quadrupole_splitting_mm_per_s": 1.4, "Vzz_1e21_V_per_m2": 13.2, "asymmetry": 0, "Vzz_axis": "along c"}, "Au3": {"isomer_shift_mm_per_s": null, "quadrupole_splitting_mm_per_s": -1.0, "Vzz_1e21_V_per_m2": -9.38, "asymmetry": 0.17, "Vzz_axis": "at right angles to c"}}}, "structure": {"cell": {"a": 4.646, "c": 10.431}, "sites": [["Ba", "2g", 0, 0.5, 0.2546], ["Au", "1a", 0, 0, 0], ["Au", "1b", 0.5, 0.5, 0], ["Au", "2g", 0, 0.5, 0.6179], ["Ga", "1c", 0.5, 0.5, 0.5], ["Ga", "2g", 0, 0.5, 0.8788], ["Si", "1d", 0, 0, 0.5]], "relaxed_in": "r²SCAN", "starting_structure": "a calculated one from the Alexandria database"}, "ground_state": {"method": "r²SCAN", "program": "dft", "energy_above_hull_meV_per_atom": 23, "magnetic_order": "none"}, "notes_on_the_results": {"notes": ["The parameters are for atoms at rest. Velocities are for the γ ray of 77.3 keV. The splitting has the sign of eQVzz, for the ground level's tabulated quadrupole moment Q of +547 mb (Stone, IAEA, INDC(NDS)-0833, 2021). A site's number counts its element's sites in the structure's order.", "At Au1 the isomer shift comes out as +4.16 mm/s.", "At Au2 the isomer shift comes out as +4.14 mm/s.", "At Au3 the isomer shift comes out as +4.22 mm/s.", "By Löwdin's projections in the DFT code, Au1's d orbitals hold 9.61 electrons, and dxy + dx²−y² − (dxz + dyz)/2 − dz² is −0.01, with z along the axis of Vzz; Au2's d orbitals hold 9.61 electrons, and dxy + dx²−y² − (dxz + dyz)/2 − dz² is −0.01, with z along the axis of Vzz; Au3's d orbitals hold 9.54 electrons, and dxy + dx²−y² − (dxz + dyz)/2 − dz² is +0.03, with z along the axis of Vzz. These counts move charge from anions to cations, so they compare only between sites with like neighbours, and to about 0.03 electron. A positive imbalance makes Vzz more positive, but uneven p orbitals, which aren't counted, often outweigh it.", "The isomer shift is against a source in Pt, from the density at the nucleus by a straight line that is fitted to the measured shifts of 12 sites. It misses those by nearly a fifth of their range, so the shift isn't given as a value."]}, "run_times": {"this_property": ["r²SCAN single point with electric field gradients (10 atoms, 1,800 k-points): 68 s on 4 vCPUs (Intel Xeon).", "r²SCAN single point with electric field gradients on a coarser k-mesh as a check (10 atoms, 784 k-points): 79 s on 4 vCPUs (Intel Xeon).", "r²SCAN single point (10 atoms, 384 k-points): 44 s on 4 vCPUs (AMD EPYC).", "Together these used 13 vCPU-minutes."]}}